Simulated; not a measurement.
{"formula": "V3SIBr6", "space_group": "Cm", "property": "effective masses", "method": {"name": "r²SCAN+U+rVV10 without spin–orbit coupling or phonons, as the bare bands' conductivity masses, averaged over each edge's carriers at 300 K", "program": "The DFT code and BoltzTraP2 26.3.1"}, "notes": ["The layers lie in the ab plane.", "A carrier's mass is the harmonic mean over directions.", "The distance to the next band is the least at one k-point, among the states within 0.1 eV of the edge.", "A density-of-states mass is that of one band with both spins which would hold as many carriers.", "Spin–orbit coupling on its heavy atoms can change the masses markedly.", "The moments are held in their order, which a real crystal may have lost at 300 K. Another order, even of nearly the same energy, can halve or double a heavy mass.", "These masses can depend strongly on the U, and with the same U two codes differed by a quarter in one of our tests. Real carriers in such a crystal may hop as small polarons, which are left out.", "Coordinates of k are in the reciprocal axes of the conventional cell.", "The remaining notes are on the crystal's structure and ground state.", "In our tests on five chlorides and bromides, the gap in r²SCAN with a U was up to 1.5 eV too narrow.", "r²SCAN+U+rVV10 can choose the wrong magnetic order, or give one to a crystal that really has none.", "With a U, an order of the d orbitals can distort a crystal far more than it really does."], "caution": "Some of these results are doubtful; see the notes after them.", "structure": {"cell": {"a": 13.011, "b": 7.313, "c": 6.175, "beta": 90.67}, "sites": [["V", "2a", 0, 0, 0], ["V", "4b", 0.2417, 0.2313, 0.9934], ["S", "2a", 0.16, 0, 0.7942], ["I", "2a", 0.8279, 0, 0.2737], ["Br", "2a", 0.3247, 0, 0.2477], ["Br", "2a", 0.6649, 0, 0.7781], ["Br", "4b", 0.0813, 0.2417, 0.2377], ["Br", "4b", 0.4109, 0.2528, 0.7781]], "relaxed_in": "r²SCAN+U+rVV10 (U = 1 eV on V)", "starting_structure": "a calculated one, made by putting other elements into a structure from the Materials Project or the Crystallography Open Database and relaxing it with the learned potential PET-OMat"}, "values": {"electron_mass_mₑ": 4.3, "electron_masses_by_direction_mₑ": {"along b": 2.3, "at 4° from the normal to the bc plane": 4.1, "at 4° from c": 34}, "electron_mass_within_layers_mₑ": 3.0, "electron_density_of_states_mass_mₑ": 3.3, "effective_density_of_conduction_states_at_300_K_per_cm3": 1.5e+20, "conduction_bottom_at": "zone-boundary point k = (0, 0, 0.5)", "distance_to_the_next_conduction_band_of_its_spin_eV": 0.1, "distance_to_the_conduction_bottom_of_the_other_spin_eV": 1.13, "hole_mass_mₑ": 4.4, "hole_masses_by_direction_mₑ": {"along [10−1]": 2.2, "along b": 8.5, "at 25° from the normal to the ab plane": 8.8}, "hole_mass_within_layers_mₑ": 4.0, "hole_density_of_states_mass_mₑ": 4.7, "effective_density_of_valence_states_at_300_K_per_cm3": 2.5e+20, "valence_top_at": "near k = (1, 0.2, 0)", "distance_to_the_next_valence_band_of_its_spin_eV": 0.02, "distance_to_the_valence_top_of_the_other_spin_eV": 0.45}, "ground_state": {"method": "r²SCAN+U+rVV10", "program": "dft", "energy_above_hull_meV_per_atom": 42, "magnetic_order": "ferromagnetic", "kind_of_order_is_decided_in_this_method": false}, "notes_on_the_results": {"notes": ["HSE06 puts the valence top near k = (1, 0.33, 0), so the holes' masses may differ from these.", "The gap of these bands, 0.92 eV, is well under HSE06's, 2.07, but HSE06 can overstate the gaps of such compounds, so either may be the nearer.", "The remaining notes are on the crystal's structure and ground state.", "The crystal's relaxation began in space group P3m1 with 11 atoms in the primitive cell, and didn't keep that symmetry.", "The magnetic order is undecided, since an order that lay near or below parallel spins in rougher runs has no final run on this structure."], "on_the_method": {"known_error": "We have no test on magnets or on bands as narrow as its electrons' and holes', whose masses depend strongly on the functional and the U, and whose real carriers often hop as small polarons."}}, "run_times": {"this_property": ["r²SCAN+U+rVV10 single point with band energies, 6 runs (11 atoms, 120 k-points, spin-polarised): from 22 s (bands at 1 k-point) to 37 s (bands at 320 k-points) on 16 vCPUs, summing to 2.9 min.", "BoltzTraP2, band interpolation and Boltzmann transport (11 atoms, 10 bands, 580 irreducible k-points): 6 s on 4 vCPUs (Intel Xeon).", "Together these used 47 vCPU-minutes."]}}